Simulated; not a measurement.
{"step": "RhCl(PF3)2* + Al* → Rh(PF3)2* + AlCl*", "face": "RhAl(110)", "about": "Part of a network of reactions for the thermal atomic layer deposition of RhAl on itself. The slab was cut from the crystal at rev-vdW-DF2's lattice (a = 2.990 Å), and is 6.4 Å thick, with its lowest 50% of atoms held and Al and Rh outermost. In rev-vdW-DF2 it had the lowest surface energy of 8 endings of 5 low-index faces that aren't polar, each in its smallest cell, at chemical potentials midway between those of the film's equilibria with its two neighbouring solids. In rev-vdW-DF2's tests of this slab with Cl, CO and an adatom, a finer k-mesh than the energies' moved an energy of adsorption by up to 0.04 eV (2.3%), a wider cell (where the site was the same) by 0.009 eV (0.5%), and more held layers by 0.06 eV (3.7%), where the percentages are of those energies' mean size.", "method": "Plane-wave PAW DFT in our DFT code. rev-vdW-DF2 made the structures and vibrations, from starts that learned potentials proposed, and r²SCAN+rVV10, optB88-vdW and RPBE are single points on those structures. optB88-vdW is close kin to rev-vdW-DF2, so their agreement shows little, and RPBE has no dispersion, so it binds large fragments too weakly. A star marks what is adsorbed. Each fragment is alone in its cell on a clean face, where a film that grows is crowded and rough. Energies are electronic, with no zero-point energy unless they say so. The slab is Al56Rh56, with its lowest 56 atoms held, in a cell of 1.77 nm² by 25 Å, with a dipole correction. Its k-mesh is 2×2 shifted for structures and 2×2 shifted for energies, which are extrapolated from a Gaussian smearing of 0.2 eV. Each energy had a search for lower electronic states. rev-vdW-DF2's also tested for a magnet, and the other methods have spin only where it found one. Wavenumbers are with the slab held still, so by the reduced mass the stretch of a bond to one of its atoms is too low, by up to about half where that atom is much the lighter. Reactants and products are each at their lowest found, and apart, from runs that aren't among those timed here. For a metal complex that any cycle doses, a whole silane, H2, O2, O3 and N2O, that is only among the forms in which it lands from the gas. Atoms count as bonded within 1.22 times the sum of their covalent radii plus 0.1 Å, and hollows of different stacking aren't told apart.", "search": "The learned potential PET-MAD began 36 scans and 80 guesses with the bonds half made, and refined the lowest, which it also tried at 24 other places. Another learned potential climbed from 32 copies of the lowest tops. DFT tried 1 of the lowest paths, and a lower one may exist. Moves between sites and conformers are taken to be faster than the step. One calculator jumped between all these structures, which is the likely cause of any warning on its trajectory's energy.", "known_errors": ["Against 15 barriers of small molecules on Ru, Rh, Ir and NiAl, derived from measurements (three are those of functionals that match molecular beams, one of them RPBE), the mean absolute error was 0.41 eV (46% of the mean size) in rev-vdW-DF2, 0.50 (55%) in r²SCAN+rVV10, 0.35 (39%) in optB88-vdW and 0.16 (18%) in RPBE. On average rev-vdW-DF2 put the 7 from the gas 0.56 eV (77%) too low, the 5 splittings on the surface 0.29 eV (31%) too low and the 3 recombinations 0.28 eV (22%) too high. In rev-vdW-DF2, 29 differences between them of over 0.2 eV (0.87 on average) were 58% off, and 86% had the right sign. So rev-vdW-DF2 missed our pass mark (0.2 eV and 25%, with differences under 50% off and 85% right in sign). RPBE met it. Trends between faces are barely tested. No measured case had a halogen, a precursor or a large ligand, or was on Mo or a silicide.", "In all 26 whole reactions that were checked against tabulated enthalpies (of metal halides, carbonyls and RuO₄), all four methods put the way from the gaseous precursor to the film too far uphill, by a mean 1.6 to 1.9 eV a molecule (47% to 57% of the mean size). Their spread doesn't show this error, and how it's shared among the steps is unknown.", "A random 162 steps were searched again on PET-MAD alone, about three times as hard and from another seed. In rev-vdW-DF2 its top was over 0.1 eV lower (about 14% of a typical barrier) in 24, and that much higher in 11. Only 10 of the lower ones were converged saddles that lead to the products, and those were at most 0.5 eV lower.", "As a test of the program alone, VASP made r²SCAN+rVV10 single points on the same structures for 1099 steps of smaller fragments without spin. Its barriers differed from our DFT code's by a mean 0.004 eV (0.6% of their mean size), and by at most 0.03."], "outcome": "The top is a saddle that was converged on DFT's forces, with a negative curvature along its mode. DFT relaxations from its two sides gave the structures before and after it. Those could stop at 0.05 eV/Å, so either may be a shelf and no true minimum.", "top_above_the_reactants_eV": {"rev-vdW-DF2": 0.16, "r²SCAN+rVV10": 0.24, "optB88-vdW": 0.15, "RPBE": 0.24, "range": "0.09 eV, 46% of their mean size (0.09 eV without RPBE)"}, "reaction_energy_eV": {"rev-vdW-DF2": -1.63, "r²SCAN+rVV10": -1.73, "optB88-vdW": -1.67, "RPBE": -2.01, "range": "0.38 eV, 22% of their mean size (0.10 eV without RPBE)", "signs": "agree"}, "rates": {"about": "By transition-state theory, at kT/h over the highest in free energy of the top and the two sides, with no tunnelling, diffusion or count of equivalent paths. Where two fragments meet, a constant is per site, and is to be multiplied by both coverages. The adsorbate's atoms vibrate harmonically on a rigid slab, with imaginary modes and those under 50 cm⁻¹ raised to that, which understates the entropy of what is loosely bound.", "°C": [200, 300, 400], "forward": {"rev-vdW-DF2_zero_point_change_to_the_top_eV": -0.02, "rev-vdW-DF2_prefactor_over_the_top_at_300_°C_per_s": "4.9e+12", "log10_rate_constant_per_s": {"rev-vdW-DF2": [11.2, 11.4, 11.7], "r²SCAN+rVV10": [10.3, 10.7, 11.0], "optB88-vdW": [11.3, 11.5, 11.7], "RPBE": [10.3, 10.7, 11.0], "range": [1.0, 0.8, 0.7], "range_without_RPBE": [1.0, 0.8, 0.7]}}, "backward": {"rev-vdW-DF2_zero_point_change_to_the_top_eV": -0.03, "rev-vdW-DF2_prefactor_over_the_top_at_300_°C_per_s": "2.5e+12", "log10_rate_constant_per_s": {"rev-vdW-DF2": [-6.4, -3.1, -0.8], "r²SCAN+rVV10": [-8.3, -4.7, -2.1], "optB88-vdW": [-6.7, -3.4, -1.0], "RPBE": [-11.4, -7.2, -4.2], "range": [5.0, 4.1, 3.4], "range_without_RPBE": [1.9, 1.6, 1.3]}}}, "in_rev-vdW-DF2": {"apart": {"RhCl(PF3)2*": "Rh to 2 Al and 2 Rh; Cl to 1 Rh", "Al*": "Al to 2 Al and 2 Rh", "AlCl*": "Al to 2 Al and 2 Rh", "Rh(PF3)2*": "Rh to 2 Al and 2 Rh"}, "along_the_path": {"before": {"eV_against_the_top_on_the_structures_mesh": -0.12, "parting_Rh1–Cl2_Å": 2.52, "forming_Cl2–Al11_Å": 4.23, "bonded": "Rh to 2 Al and 2 Rh; Cl to 1 Rh; Al to 2 Al and 2 Rh"}, "top": {"eV_against_the_top_on_the_structures_mesh": 0.0, "parting_Rh1–Cl2_Å": 2.57, "forming_Cl2–Al11_Å": 3.17, "bonded": "Rh to 2 Al and 2 Rh; Cl to 1 Rh; Al to 2 Al and 2 Rh"}, "after": {"eV_against_the_top_on_the_structures_mesh": -1.73, "parting_Rh1–Cl2_Å": 5.46, "forming_Cl2–Al11_Å": 2.1, "bonded": "Rh to 2 Al and 2 Rh; Al to 2 Al and 2 Rh"}}, "at_the_top": {"bonds_to_the_slab_Å": {"Rh1–Al(s)": [2.42, 2.52], "Rh1–Rh(s)": [2.87, 2.99], "Cl2–Rh(s)": [2.79], "Al11–Rh(s)": [2.38, 2.47], "Al11–Al(s)": [2.9, 2.9]}, "own_bonds_Å": {"Rh1–Cl2": 2.57, "Rh1–P4": 2.18, "F3–P4": 1.59, "P4–F5": 1.59, "P4–F6": 1.59, "Rh1–P8": 2.24, "F7–P8": 1.58, "P8–F9": 1.59, "P8–F10": 1.59}, "bader_charge_e": -0.35, "bader_charges_e": {"Rh1": -0.76, "Cl2": -0.53, "F3": -0.79, "P4": 2.37, "F5": -0.82, "F6": -0.81, "F7": -0.79, "P8": 2.38, "F9": -0.81, "F10": -0.81, "Al11": 1.0}, "work_function_eV": {"clean": 5.02, "with_it": 5.18}, "d_band_centre_of_the_bonded_atoms_when_clean_eV": -1.62, "largest_move_of_a_slab_atom_Å": 0.12, "wavenumbers_cm-1": "68i 24 29 34 41 45 67 79 89 101 118 129 154 160 173 181 190 213 233 268 271 323 334 348 366 471 491 767 776 785 793 804 825", "structure_Å": "Rh1 0.00 0.00 1.85; Cl2 -0.12 -2.53 2.27; F3 -1.34 0.99 4.52; P4 -1.35 1.30 2.97; F5 -2.94 1.35 2.84; F6 -1.09 2.86 3.11; F7 1.62 0.04 4.70; P8 1.80 0.29 3.15; F9 3.12 -0.59 2.98; F10 2.50 1.71 3.26; Al11 -2.65 -4.38 1.81; Al(s) 1.16 0.95 -0.04; Al(s) -1.43 -0.83 -0.05; Rh(s) 1.08 -1.77 -0.12; Rh(s) -1.36 1.77 -0.14; Al(s) -3.85 -2.53 -0.07; Al(s) -1.29 -6.12 -0.07; Rh(s) -1.37 -3.49 -0.11; Rh(s) -3.80 -5.20 -0.11"}}, "notes": ["Whatever has over nine atoms other than H is in a wider cell than the rest. Each energy is taken against its own cell's clean slab."], "run_times": ["a search for a fragment's poses with the learned potential PET-MAD (122 atoms): 1,230 s on 16 vCPUs (AMD EPYC).", "a search for a step's saddles with the learned potential PET-MAD (123 atoms): 3,540 s on 16 vCPUs (AMD EPYC).", "rev-vdW-DF2 search for a saddle and its ends in our DFT code, with the learned potential PET-MAD choosing the steps (123 atoms): 1,114 s on 16 vCPUs (AMD EPYC).", "rev-vdW-DF2 relaxation of a slab in our DFT code (112 atoms): 67 s on 16 vCPUs (AMD EPYC).", "rev-vdW-DF2 single point on a slab in our DFT code, with a search for lower electronic states, 3 runs (112 to 123 atoms): 44 to 496 s each on 16 vCPUs (AMD EPYC).", "r²SCAN+rVV10 single point on a slab in our DFT code, with a search for lower electronic states, 2 runs (112 to 123 atoms): 186 to 207 s each on 16 vCPUs (AMD EPYC).", "optB88-vdW single point on a slab in our DFT code, with a search for lower electronic states, 2 runs (112 to 123 atoms): 58 to 71 s each on 16 vCPUs (AMD EPYC).", "RPBE single point on a slab in our DFT code, with a search for lower electronic states, 2 runs (112 to 123 atoms): 45 to 53 s each on 16 vCPUs (AMD EPYC).", "searches for saddles and their ends with a learned potential, and not DFT (123 atoms): 37 s on one shared H100.", "rev-vdW-DF2 force constants of an adsorbate by finite differences in our DFT code, 2 runs (123 atoms): 763 to 839 s each on 16 vCPUs (AMD EPYC)."]}